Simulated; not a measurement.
{"formula": "EuRu2As2", "space_group": "I4/mmm", "property": "plasma frequency and Fermi velocity", "method": {"name": "r²SCAN", "program": "The DFT code and BoltzTraP2 26.3.1", "known_error": "In our tests on 28 metals, its plasma frequencies missed the measured ones by 13% in the median and were mostly too high, most of all in the magnets Fe and FeSn, at 1.7 and 2.6 times the measured."}, "notes": ["BoltzTraP2 interpolated the bands from 210 irreducible k-points. The sums over the Fermi surface are at 300 K, without spin–orbit coupling. The plasma frequency is Drude's, unscreened. All electrons are taken to have one mean free path λ, which isn't calculated. Correlations that make electrons heavier are left out.", "These are the figures of the magnetic order that is given, and can change much with that order.", "The remaining notes are on the crystal's structure and ground state.", "r²SCAN puts Eu's filled 4f levels too high, which narrows the gap of a compound of divalent Eu or closes it, and its volume can be 5% too small.", "r²SCAN can choose the wrong magnetic order in a metal."], "values": {"plasma_frequency_eV": 3.39, "rms_fermi_velocity_1e5_m_per_s": 4.3, "resistivity_times_mean_free_path_1e-16_ohm_m2": 19.6, "lowest_plasma_frequency_eV": 3.06, "highest_plasma_frequency_eV": 3.97, "resistivity_times_mean_free_path_along_best_axis_1e-16_ohm_m2": 14.4, "resistivity_times_mean_free_path_along_worst_axis_1e-16_ohm_m2": 23.9, "spin_polarisation_of_current_percent": -13}, "structure": {"cell": {"a": 4.172, "c": 10.804}, "sites": [["Eu", "2a", 0, 0, 0], ["Ru", "4d", 0, 0.5, 0.25], ["As", "4e", 0, 0, 0.3627]], "relaxed_in": "r²SCAN", "starting_structure": "a calculated one from the Materials Project"}, "ground_state": {"method": "r²SCAN", "program": "dft", "energy_above_hull_meV_per_atom": 0, "magnetic_order": "ferromagnetic"}, "notes_on_the_results": {"notes": ["The plasma frequency is 3.06 eV in the ab plane and 3.97 along c, with a root mean square of 3.39.", "The resistivity times λ is 23.9 × 10⁻¹⁶ Ω m² in the ab plane and 14.4 along c, with a harmonic mean of 19.6.", "The mean plasma frequency is 2.24 eV for the majority spin and 2.55 eV for the minority spin, which add in squares. In these sums the two spins have 0.30 and 0.15 states per eV and atom, with root-mean-square velocities of 3.48 and 5.56 × 10⁵ m/s. With one relaxation time, the current's spin polarisation is 13%, in favour of the minority spin."]}, "run_times": {"this_property": ["r²SCAN single point with band energies (5 atoms, 1,152 k-points, bands at 89 k-points, spin-polarised): 24 s on 4 vCPUs (AMD EPYC).", "r²SCAN single point with band energies, 2 runs (5 atoms, 1,152 k-points, spin-polarised): 11 s (bands at 210 k-points) and 14 s (bands at 320 k-points) on 16 vCPUs (AMD EPYC).", "BoltzTraP2, band interpolation and Boltzmann transport, 2 runs (5 atoms, 15 bands): 16 s (89 irreducible k-points) and 16 s (210 irreducible k-points) on 4 vCPUs (Intel Xeon).", "Together these used 10 vCPU-minutes."]}}